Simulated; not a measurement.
{"formula": "La3MnGaS7", "space_group": "P6_3", "property": "lattice thermal conductivity", "of": {"temperature_K": 300}, "method": {"name": "the phonons' Boltzmann equation with three-phonon, four-phonon and isotope scattering but none by spins, and wave-like tunnelling between branches, on forces from r²SCAN", "program": "The DFT code, phono3py 4.13 and FourPhonon 1.3, with our own scripts for the force constants", "known_error": "In our test of r²SCAN near 300 K on 44 crystals that are bonded in three dimensions, it lay typically 13% above single crystals' measured values and 50% above polycrystals', and one in ten was off by a factor of 2. None of those was a metal or a magnet, or held hydrogen."}, "notes": ["The conductivity is a mean over directions, for the perfect lattice as it is at 0 K, whether or not that survives to this temperature.", "The force constants were fitted to the forces in 58 randomly displaced supercells, with Born charges found by perturbation theory with PBEsol+U, on the crystal as relaxed in that, with a U of 3.9 eV on Mn.", "The forces are those of the antiferromagnetic state that was calculated, at 0 K. Heat that the spins carry is left out, and so is their scattering of phonons. That scattering would lower the lattice's part, above all where the spins are disordered. In our test at 300 K, MnF₂, MnO and MnTe, and NiO and Fe₂O₃ with a U, came out at 0.7 to 1.4 times their measured conductivities, but Cr₂O₃ at 3.4 times.", "The strongest bonds set the cubic forces' share, which says little of a loosely held atom.", "The carriers' medians are weighted by the heat that each mode carries, and that of the free path needn't be the product of the other two. These medians follow whichever modes still carry the heat, so more scattering can raise them.", "Branches are counted from the lowest at each wavevector.", "The phonons' mesh has 275 wavevectors, and a listed mode's share of the heat is that of all its equivalent wavevectors together. The modes nearest Γ also stand for the longer waves that the mesh misses, so their shares, and those of the lowest frequencies, depend on the mesh.", "Tunnelling between branches is in the conductivity, and is left out of the shares of the heat and of the medians.", "The grains' walls are taken to scatter every phonon. The values by axis within one grain have the bulk crystal's tunnelling.", "An element's sites are numbered in the order in which the structure lists them.", "The heat capacity and the diffusivity too are the vibrations' alone.", "Wavevectors q are in the reciprocal axes of the conventional cell.", "The remaining notes are on the crystal's structure and ground state.", "r²SCAN can choose the wrong magnetic order, or give one to a crystal that really has none."], "caution": "The crystal's structure or ground state is in some doubt; see the notes after the results.", "values": {"conductivity_W_per_m_K": 1.8, "conductivity_by_axis_W_per_m_K": {"a": 1.6, "b": 1.6, "c": 2.4}, "isotopically_pure_conductivity_W_per_m_K": 1.8, "conductivity_in_100_nm_grains_W_per_m_K": 1.2, "conductivity_by_axis_within_one_100_nm_grain_W_per_m_K": {"a": 1.0, "b": 1.0, "c": 1.6}, "frequency_below_which_heat_is_carried_in_100_nm_grains_cm-1": {"50%": 42, "90%": 111}, "percent_of_heat_by_the_lowest_three_branches_in_100_nm_grains": 70, "lattice_thermal_diffusivity_mm2_per_s": 1.1, "isochoric_heat_capacity_MJ_per_m3_K": 1.66, "heat_carriers": {"median_free_path_nm": 58, "median_speed_km_per_s": 2.4, "median_lifetime_ps": 17, "percent_of_heat_capacity_that_carries_half_the_heat": 0.34}, "frequency_below_which_heat_is_carried_cm-1": {"50%": 35, "90%": 81}, "percent_of_heat_by_frequency_cm-1": {"0 to 40": 59, "40 to 60": 23, "60 to 80": 7, "80 to 100": 2, "100 to 120": 2, "120 to 140": 1, "over 140": 5}, "percent_of_heat_by_branch": {"1": 27, "2": 23, "3": 30, "4": 2, "5": 2, "6": 1, "7 to 72": 14}, "modes_that_carry_the_most_heat": [{"branch": 3, "at": "q = (1/5, 0, 1/11)", "equivalent_wavevectors": 12, "frequency_cm-1": 42, "speed_km_per_s": 4.2, "lifetime_ps": 17, "percent_of_heat": 9.8}, {"branch": 3, "at": "q = (1/5, 0, 0)", "equivalent_wavevectors": 6, "frequency_cm-1": 35, "speed_km_per_s": 4.1, "lifetime_ps": 24, "percent_of_heat": 8.7}, {"branch": 3, "at": "q = (0, 0, 1/11)", "equivalent_wavevectors": 2, "frequency_cm-1": 21, "speed_km_per_s": 4.2, "lifetime_ps": 88, "percent_of_heat": 6.7}, {"branch": 1, "at": "q = (1/5, 0, 1/11)", "equivalent_wavevectors": 12, "frequency_cm-1": 21, "speed_km_per_s": 2.3, "lifetime_ps": 37, "percent_of_heat": 6.4}, {"branch": 2, "at": "q = (1/5, 0, 1/11)", "equivalent_wavevectors": 12, "frequency_cm-1": 25, "speed_km_per_s": 2.6, "lifetime_ps": 24, "percent_of_heat": 5.2}, {"branch": 1, "at": "q = (1/5, 0, 0)", "equivalent_wavevectors": 6, "frequency_cm-1": 20, "speed_km_per_s": 2.6, "lifetime_ps": 33, "percent_of_heat": 4.6}, {"branch": 2, "at": "q = (1/5, 0, 0)", "equivalent_wavevectors": 6, "frequency_cm-1": 21, "speed_km_per_s": 2.7, "lifetime_ps": 30, "percent_of_heat": 4.4}, {"branch": 1, "at": "q = (1/5, 0, 2/11)", "equivalent_wavevectors": 12, "frequency_cm-1": 28, "speed_km_per_s": 2.3, "lifetime_ps": 25, "percent_of_heat": 3.2}], "heat_capacity_weighted_anharmonic_linewidth_percent_of_frequency": 2.7, "cubic_forces_at_classical_thermal_displacements_percent_of_harmonic": 18, "four_phonon_percent_of_heat_carrying_phonons_scattering": 7, "tunnelling_percent_of_conductivity": 13}, "structure": {"cell": {"a": 10.266, "c": 6.068}, "sites": [["La", "6c", 0.1394, 0.3748, 0], ["Mn", "2a", 0, 0, 0.2186], ["Ga", "2b", "1/3", "2/3", 0.5814], ["S", "2b", "1/3", "2/3", 0.2131], ["S", "6c", 0.0883, 0.2334, 0.4602], ["S", "6c", 0.1003, 0.5823, 0.7291]], "relaxed_in": "r²SCAN", "starting_structure": "a measured one from the Crystallography Open Database"}, "ground_state": {"method": "r²SCAN", "program": "dft", "energy_above_hull_meV_per_atom": 0, "magnetic_order": "antiferromagnetic"}, "notes_on_the_results": {"notes": ["The conductivity would be 7% higher without four-phonon scattering, and unchanged in the relaxation-time approximation.", "Our own correction for the longest sound waves, which phono3py's mesh samples poorly, gives 16% of the conductivity.", "Tunnelling isn't calculated again for the mean values without four-phonon scattering, with one isotope of each element and in grains, but is held at 0.24 W/(m K).", "By the fitted force constants, the lowest optical mode at Γ is 52 cm⁻¹, moving the atoms mostly perpendicular to c, with 76% of its kinetic energy on La and 19% on S (13% on S2); and the lowest mode of the waves that double the cell, at M, is 42 cm⁻¹, moving the atoms mostly perpendicular to c, with 71% of its kinetic energy on La and 20% on S (11% on S3).", "A separate calculation of its harmonic spectrum, by frozen waves, found no imaginary mode at its own wavevectors.", "The remaining notes are on the crystal's structure and ground state.", "Without a U, the gap in r²SCAN of a compound with moments on an open d shell can be several times too narrow."]}, "run_times": {"this_property": ["Drawing of randomly displaced supercells: 2 s on 4 vCPUs (AMD EPYC).", "r²SCAN single point, 62 runs (spin-polarised): from 26 s (72 atoms, 3 k-points) to 4.6 min (120 atoms, 12 k-points) on 16 vCPUs, summing to 65 min.", "PBEsol+U single point (24 atoms, 36 k-points, spin-polarised): 56 s on 4 vCPUs (AMD EPYC).", "PBEsol+U single point (24 atoms, 112 k-points, spin-polarised): 26 s on 16 vCPUs (AMD EPYC).", "PBEsol+U relaxation (24 atoms, 36 k-points, spin-polarised, 6 steps): 31 s on 16 vCPUs (AMD EPYC).", "PBEsol+U single point with band energies, 3 runs (24 atoms, 112 k-points, spin-polarised): from 54 s (bands at 26 k-points) to 62 s (bands at 42 k-points) on 16 vCPUs (AMD EPYC), summing to 2.9 min.", "PBEsol+U DFPT permittivity and Born charges with their ground state (24 atoms, 45 k-points, 288-point k-mesh for the field's response in a reduced basis, spin-polarised): 10 min on 32 vCPUs (Intel Xeon).", "phono3py and FourPhonon, phonon Boltzmann transport with three-phonon scattering and randomly sampled four-phonon processes, after a fit of force constants to given forces (24 atoms, 275 three-phonon q-points): 5.0 min on 16 vCPUs (AMD EPYC).", "Together these used 25 vCPU-hours."]}}